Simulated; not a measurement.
{"formula": "InSb", "space_group": "F-43m", "property": "the optical frequencies, with the atoms that move in each", "method": {"name": "lattice dynamics at Γ, starting from the crystal as relaxed in vdW-DF2", "program": "VASP 6.6.1", "run_in": "vdW-DF2", "as_run": ["VASP calculated the vibrations at Γ from displacements in vdW-DF2, for the relaxed crystal."], "in_general": "The harmonic frequencies at the zone centre of the primitive cell are calculated in the ground state's own method and magnetic order, for a metal or an insulator. They leave out the longitudinal shift, anharmonicity and the rest of the zone, so they can't show that a crystal is stable. Against 15 or more crystals' measurements, r²SCAN's and HSE06's highest frequency was typically 2 or 3% off, more if soft. Our DFT code gives the force constants, or VASP the forces on displaced atoms, from which our own scripts take them. The scripts impose the crystal's symmetry and the acoustic sum rule, and find the modes."}, "notes": ["VASP calculated the vibrations at Γ from displacements in vdW-DF2, for the relaxed crystal."], "structure": {"cell": {"a": 6.842}, "sites": [["In", "4a", 0, 0, 0], ["Sb", "4c", 0.25, 0.25, 0.25]], "relaxed_in": "vdW-DF2", "starting_structure": "a measured one from the Crystallography Open Database"}, "values": {"lowest_optical_vibration_at_Γ_in_cm⁻¹": 147, "highest_vibration_at_Γ_without_the_longitudinal_shift_in_cm⁻¹": 147}, "notes_on_the_results": {"notes": ["Optical vibrations at Γ in cm⁻¹: 147 (×3). Its kinetic energy is 51% In and 49% Sb.", "Each element's frequency in cm⁻¹, if one of its atoms moved in every primitive cell, all in step, with the other atoms held, as a root mean square over sites and directions: In 106 and Sb 103. The root mean square of all the frequencies at Γ, with the three acoustic ones as zero, is 104 cm⁻¹."]}, "run_times": {"this_calculation": ["VASP, vdW-DF2 forces in one displaced cell for Γ phonons, 2 runs (2 atoms, 14×14×14 k-mesh): 1.9 to 2.0 min each on 16 vCPUs."]}}